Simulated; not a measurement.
{"formula": "C2H3N", "space_group": "Cmc2_1", "property": "band gap under pressure", "method": {"name": "r²SCAN+rVV10, from cells of slightly less and more volume with the shape and atoms relaxed, at 0 K", "program": "dft", "known_error": "In our tests of r²SCAN on nine mostly stiff crystals without moments, the gap's dE/d ln V was on average 1.0 eV from the measured one and its dE/dP 7 meV per GPa, though a soft crystal's error per GPa can be many times that."}, "notes": ["Its molecules, chains or layers are only weakly bound to one another, so the modulus, and any slope per GPa, is rough.", "The remaining notes are on the crystal's structure and ground state.", "In a crystal of molecules, the gap in r²SCAN+rVV10 was typically 35 to 45% narrower than by G₀W₀ in our tests."], "caution": "The crystal's structure or ground state is in some doubt; see the notes after the results.", "structure": {"cell": {"a": 5.805, "b": 5.113, "c": 7.587}, "sites": [["C", "4a", 0, 0.0627, 0], ["C", "4a", 0, 0.2761, 0.1241], ["H", "4a", 0, 0.1232, 0.5709], ["H", "8b", 0.1531, 0.0746, 0.9168], ["N", "4a", 0, 0.4468, 0.2239]], "relaxed_in": "r²SCAN+rVV10", "starting_structure": "a measured one from the Crystallography Open Database"}, "values": {"gap_slope_with_pressure_meV_per_GPa": -275, "gap_slope_with_log_volume_eV": 3.44, "least_direct_gap_slope_with_log_volume_eV": 2.66, "hydrostatic_bulk_modulus_GPa": 12.5}, "ground_state": {"method": "r²SCAN+rVV10", "program": "dft", "energy_above_hull_meV_per_atom": 229, "band_gap_eV": 6.75, "magnetic_order": "none"}, "notes_on_the_results": {"notes": ["With 2% less and more volume (steps of 0.02 in ln V), and the shape and atoms relaxed, the pressure changes by +0.27 and −0.23 GPa, which is a bulk modulus of 12.5 GPa. Each 1% of volume changes a by 0.40%, b by 0.28% and c by 0.32%.", "The r²SCAN+rVV10 gap changes by −70 meV when squeezed and by +68 meV when stretched, so dE/d ln V is 3.44 eV and dE/dP is −275.1 meV per GPa.", "The least direct gap changes by −54 meV when squeezed and by +53 meV when stretched, so its dE/d ln V is 2.66 eV and its dE/dP is −213.1 meV per GPa.", "The remaining notes are on the crystal's structure and ground state.", "Its volume ends 13% smaller and its cell's a ends 6% shorter than in the measured structure from which it began. The calculation leaves out thermal and zero-point expansion.", "Another structure of this formula, in space group P2_12_12_1, made of separate C₄H₆N₂ molecules, lies 87 meV per atom below the crystal."]}, "run_times": {"this_property": ["r²SCAN+rVV10 relaxation in a fixed cell, 6 runs (12 atoms, 400 k-points): from 4 s (2 steps) to 18 s (4 steps) on 16 vCPUs, summing to 72 s.", "r²SCAN+rVV10 single point with band energies, 3 runs (12 atoms, 96 k-points, bands at 58 k-points): 12 s each on 4 vCPUs (Intel Xeon), summing to 36 s.", "Together these used 22 vCPU-minutes."]}}